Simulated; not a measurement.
{"formula": "Pd2Pt6Zn", "space_group": "P4_2/mnm", "property": "relaxed structure and formation energy", "method": {"name": "r²SCAN", "program": "dft", "known_error": "On alloys and other crystals with few anions or none in our tests, it missed measured formation enthalpies by 0.05 eV per atom and volumes by 1.5% on average. Its competing phases and elements may have used any of our builds. Put on one zero, their energies agreed within 0.13 meV per atom in nine of ten, but about one magnetic run in fifty ended in another state."}, "notes": ["A learned potential took the relaxation's first steps, and DFT finished it. No distortion of lower symmetry was looked for, except any that an order of spins or orbitals brings, so the crystal may be unstable against one.", "The values with spin–orbit coupling rest on a further run, with no atom moved. All the others leave it out.", "The hull is built from a list of measured and predicted phases of these elements, in the same method. Most of those were relaxed by a learned potential and then loosely by DFT, which in a few left the potential's cell as it was.", "In our tests the cohesive energies of 22 transition metals missed by 0.4 eV per atom on average, and a compound carries its elements' errors in proportion.", "The states at the Fermi level are averaged over about 0.1 eV.", "A label such as Pt1 counts that element's sites, in the structure's order.", "The formation energy is relative to fcc Pd (ferromagnetic in r²SCAN, unlike the real metal; the moments lower that metal by about 10 meV per Pd atom), fcc Pt and hcp Zn.", "Our list of phases has no other structure of this formula, so none was compared."], "structure": {"cell": {"a": 8.314, "c": 3.892}, "sites": [["Pd", "4f", 0.341, 0.341, 0], ["Pt", "4g", 0.3317, 0.6683, 0], ["Pt", "8i", 0.0051, 0.3306, 0], ["Zn", "2a", 0, 0, 0]], "relaxed_in": "r²SCAN", "before_relaxation": {"source": "a calculated one from the Alexandria database", "space_group": "P4_2/mnm", "cell": {"a": 8.351, "c": 3.958}, "sites": [["Pd", "4f", 0.3408, 0.3408, 0], ["Pt", "4g", 0.3311, 0.6689, 0], ["Pt", "8i", 0.0052, 0.3308, 0], ["Zn", "2a", 0, 0, 0]]}}, "values": {"formation_energy_eV_per_atom": -0.195, "energy_above_hull_meV_per_atom": 4, "cohesive_energy_eV_per_atom": 5.06, "band_gap_eV": 0.0, "states_at_fermi_level_per_eV_per_atom": 0.93, "unenhanced_sommerfeld_coefficient_mJ_per_K2_per_mol_of_atoms": 2.18, "density_g_per_cm3": 17.88, "volume_Å3_per_atom": 14.95, "magnetic_order": "none", "formation_energy_with_spin_orbit_eV_per_atom": -0.186, "band_gap_with_spin_orbit_eV": 0.0, "states_at_fermi_level_with_spin_orbit_per_eV_per_atom": 0.98, "dimensions_of_bonding": 3, "is_polar": false, "nearest_neighbours_Å": {"Pd–Zn": 2.7, "Pd–Pt": 2.72, "Pt–Pt": 2.73}, "neighbours": {"Pd": "2 Zn at 2.70 Å and 10 Pt at 2.72 to 2.81 Å [cuboctahedron]", "Pt1": "4 Pd (2 at 2.72 and 2 at 2.81 Å), 6 Pt (4 at 2.73 and 2 at 2.80 Å) and 2 Zn at 2.78 Å [cuboctahedron]", "Pt2": "8 Pt at 2.73 to 2.82 Å, 1 Zn at 2.75 Å and 3 Pd (2 at 2.77 and 1 at 2.79 Å) [cuboctahedron]", "Zn": "4 Pd at 2.70 Å and 8 Pt (4 at 2.75 and 4 at 2.78 Å) [cuboctahedron]"}, "shortest_distances_of_other_pairs_Å": {"Pd–Pd": 3.74, "Zn–Zn": 3.89}, "lowest_mixture_of_other_formulas": [{"formula": "Pd2Pt5Zn", "space_group": "I4/mmm", "share_of_atoms": 0.667, "formation_energy_eV_per_atom": -0.222, "structure_is_from": "Alexandria"}, {"formula": "Pd2Pt9Zn", "space_group": "P4/mmm", "share_of_atoms": 0.333, "formation_energy_eV_per_atom": -0.155, "structure_is_from": "Alexandria"}], "energy_above_that_mixture_meV_per_atom": 4}, "notes_on_the_results": {"notes": ["The relaxed crystal is itself among the listed phases, one from Alexandria.", "No lower state came from starting with parallel or opposed spins."]}, "run_times": {"relaxation_and_ground_state": ["The learned potential PET-MAD, first guess at the structure, which DFT may not use (18 atoms): 17 s on 4 vCPUs (AMD EPYC).", "r²SCAN single point, 10 runs (18 atoms): from 15 s (108 k-points, light settings) to 40 s (108 k-points, spin-polarised, light settings) on 4 vCPUs, summing to 4.7 min.", "r²SCAN single point, 9 runs: from 10 s (18 atoms, 108 k-points, spin-polarised, light settings) to 70 s (36 atoms, 81 k-points, spin-polarised, light settings) on 16 vCPUs, summing to 4.7 min.", "r²SCAN relaxation, 2 runs (18 atoms): 26 s (160 k-points, 5 steps) and 31 s (350 k-points, 4 steps) on 16 vCPUs (Intel Xeon).", "r²SCAN single point with band energies (18 atoms, 160 k-points, bands at 109 k-points): 50 s on 16 vCPUs (Intel Xeon).", "r²SCAN single point with density of states (18 atoms, 64 k-points, 512-point k-mesh for the density of states): 13 s on 16 vCPUs (AMD EPYC).", "r²SCAN+SOC single point with density of states (18 atoms, 64 k-points, 512-point k-mesh for the density of states): 38 s on 16 vCPUs (AMD EPYC).", "Together these used 2.3 vCPU-hours."]}}